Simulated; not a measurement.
{"property": "XPS core-level shifts at a defect", "host": "bixbyite Y₂O₃", "formula": "Y2O3", "space_group": "Ia-3", "defect": "vanadium (V, which isn't a vacancy) on a site of Y", "symbol": "V_Y(+2)", "charge": 2, "series": ["Core-level shifts of the host's atoms around a guest on a site of Y in bixbyite Y₂O₃"], "method": "Every value is calculated by DFT, and not measured, in the plane-wave PAW program VASP 6.6.1. The cell has 160 sites, on a lattice from r²SCAN in our DFT code, with one mean-value k-point, a cutoff of 410 eV and the PAW files O, V_sv and Y_sv. The start is the lowest state of this charge in an earlier search of many sites, shapes and spins, in r²SCAN and HSE06. Its relaxation is in the meta-GGA r²SCAN, as a closed shell. That state's bonds, charges and core levels are used to choose at most three atoms, within 5.5 Å of the defect. On that structure, r²SCAN, the screened hybrid HSE06 and the GGA PBEsol give each one's binding energy as the difference of two total energies (ΔSCF), without and with a whole core hole. Its electron leaves the cell, the valence electrons relax, and the atoms and the other core electrons are held. The hole has no spin, and there is no spin–orbit coupling. Such an energy holds a constant of the PAW file, so only its shift is given, from a reference in the same supercell. Our own code aligns each cell with the perfect one by its far atoms' core levels, and takes out the potential of a charged defect's images, as Kumagai and Oba's point charges (Phys. Rev. B 89, 195205) in the crystal's calculated static permittivity. Bader charges are from critic2, with the smooth valence density summed in the whole density's basins, so they can differ from all-electron ones. The warm-ups start from neutral atoms' density, which in a charged cell draws a harmless warning from VASP's mixer (BRMIX).", "definitions": "A positive shift is to a higher binding energy. It's that between two peaks of one sample, with one Fermi level, in the limit of few defects. A defect that moves the Fermi level also moves all the peaks together, which isn't counted. A charged defect's own potential is counted, with no screening by free carriers or by a nearby defect of the other sign. The initial-state part is from the Kohn–Sham core level in the ground state, and the screening part is the rest, which is negative where the electrons screen the hole better than at the reference. The final state is the one that an SCF with a closed shell reached, and there are no satellites, widths or intensities. Few atoms lie beside a dilute defect, so a shift doesn't show that its peak could be seen. A small v is a vacancy.", "lab_check": "This method missed its lab check, whose mark was a mean miss of 25%. On 36 shifts of a host's atom with one or two known bonds changed, r²SCAN's mean miss was 0.63 eV, or 56% of the measured shifts' mean size (59% in HSE06 and 52% in PBEsol). Of the 34 that were measured at 0.3 eV or more, it gave 33 the right sign and 1 almost no shift, but it gave the smaller shift of Si–H in silicon the wrong sign. All are lines of O, C, Si, Ge or As, so no metal's line was checked, and none was measured at a lone defect in a bulk crystal. They are of the same bond at a surface, at an interface or in a film, where its strain, screening and charge differ. Our shift was too large in 13 of the 14 where our defect was charged (mostly O–H), and too small in 15 of the 22 where it was neutral. On 6 shifts between two forms of a guest, mostly in heavily doped or implanted samples, r²SCAN's mean miss was 2.55 eV (89%), with every sign right. Most of that miss is from two shifts in SiO₂ between forms of opposite charge, which it made about 2.5 times too large.", "known_error": "In our tests in r²SCAN, a cell about twice as large moved 35 shifts at 16 charged defects by a mean 0.02 eV (1.5% of their mean size) and at most 0.08, and 12 shifts at 6 neutral ones by a mean 0.04 eV (6%) and at most 0.15, at a deep defect in silicon. A cutoff of 600 eV with harder PAW files for the light elements moved 20 shifts by a mean 0.01 eV (0.7%). Like atoms' core levels in the perfect cells differ by up to 0.04 eV, and mostly by under 0.01, so a shift of under 0.1 eV means little. Searching 47 defects again, with three times the random moves, found a state that was over 0.1 eV lower at 5 of their 154 stable charges (3%), all in oxides.", "notes": ["V's own line isn't given, as this defect is the reference for V's other forms in this crystal."], "lines": [{"line": "O 1s", "atom": "O3", "which": "the O whose bonds the defect changes most, or one of several such, which is on or near a site of its own, 1.8 Å from the nearest part of the defect", "neighbours_in_r²SCAN": "1 V at 1.77 Å and 3 Y at 2.49 to 2.55 Å", "Bader_charge_in_r²SCAN_e": -1.19, "against": "the line of O in the perfect crystal", "shift_eV": {"r²SCAN": 1.67, "HSE06": 1.78, "PBEsol": 1.54}, "agreement_between_methods": "The three methods agree on the sign. They span 0.24 eV, or 14% of their mean size.", "parts_in_r²SCAN_eV": {"initial_state": 2.17, "screening": -0.5}, "alignment_and_images_included_in_r²SCAN_eV": 0.46, "reference_sites_in_r²SCAN": [{"neighbours": "4 Y at 2.25 to 2.33 Å", "Bader_charge_e": -1.47}]}, {"line": "Y 3d", "atom": "Y18", "which": "of the Y at and around the defect, the one with the largest initial-state shift, which is on or near a site of its own, 4.0 Å from the nearest part of the defect", "neighbours_in_r²SCAN": "6 O at 2.21 to 2.54 Å", "Bader_charge_in_r²SCAN_e": 2.2, "against": "the line of Y on the same kind of site in the perfect crystal", "shift_eV": {"r²SCAN": 0.72, "HSE06": 0.75, "PBEsol": 0.69}, "shift_from_the_mean_line_of_all_its_sites_eV": {"r²SCAN": 0.7, "HSE06": 0.72, "PBEsol": 0.67}, "agreement_between_methods": "The three methods agree on the sign. They span 0.06 eV, or 8% of their mean size.", "parts_in_r²SCAN_eV": {"initial_state": 0.76, "screening": -0.04}, "alignment_and_images_included_in_r²SCAN_eV": 0.43, "reference_sites_in_r²SCAN": [{"share": 0.25, "neighbours": "6 O at 2.28 Å", "Bader_charge_e": 2.21, "shift_from_the_mean_eV": 0.08}, {"is_this_atom's": true, "share": 0.75, "neighbours": "6 O at 2.25 to 2.33 Å", "Bader_charge_e": 2.2, "shift_from_the_mean_eV": -0.03}]}], "structure_in_r²SCAN": {"shape": "One V lies on a 6-fold site of Y, with 6 O at 1.77 to 2.55 Å. The site of Y that holds V is of kind 2 of 2, which has 6 O at 2.25 to 2.33 Å in the perfect crystal.", "largest_force_eV_per_Å": 0.03, "nearest_and_most_shifted_atoms": {"columns": "atom, x, y and z (Å from the defect's middle), Bader charge (e), and initial-state shift (eV; O 1s and Y 3d) from its own site in the perfect crystal, or for one of the defect's own atoms from its reference", "rows": ["V1 0.000 0.000 0.000 +2.26 –", "O2 1.195 -0.906 0.948 -1.19 +2.16", "O3 1.195 0.905 -0.949 -1.19 +2.17", "O4 -0.715 1.107 1.217 -1.21 +1.93", "O5 -0.716 -1.108 -1.217 -1.21 +1.93", "O6 -1.500 1.552 -1.358 -1.42 +0.27", "O7 -1.502 -1.554 1.359 -1.42 +0.27", "Y8 0.080 2.334 -2.677 +2.20 +0.45", "Y9 0.080 -2.336 2.677 +2.20 +0.45", "Y10 -2.516 2.636 0.261 +2.20 +0.53", "Y11 -2.516 -2.638 -0.261 +2.20 +0.53", "Y12 -2.530 0.070 -2.645 +2.21 +0.64", "Y13 -2.530 -0.071 2.645 +2.21 +0.64", "Y14 2.796 -0.042 -2.688 +2.21 +0.64", "Y15 2.796 0.041 2.688 +2.21 +0.65", "Y16 2.801 2.695 -0.316 +2.21 +0.66", "Y17 2.801 -2.696 0.316 +2.21 +0.66", "Y18 0.186 3.003 2.650 +2.20 +0.76", "Y19 0.186 -3.005 -2.649 +2.20 +0.76"]}, "primitive_cell_Å": ["5.3045 5.3045 5.3045", "5.3045 -5.3045 -5.3045", "-5.3045 5.3045 -5.3045"], "supercell_matrix": [[-1, 1, 0], [0, -1, 1], [1, 2, 1]], "nearest_image_Å": 15}, "run_times": ["r²SCAN relaxation in VASP, with core levels and a triplet's single point (160 atoms): 2,832 s on 16 vCPUs (AMD EPYC).", "r²SCAN relaxation of the perfect cell in VASP, with core levels and Bader charges (160 atoms): 566 s on 16 vCPUs (AMD EPYC).", "r²SCAN single point in VASP, and its Bader charges in critic2, 2 runs (160 atoms): 779 to 896 s each on 16 vCPUs (AMD EPYC).", "r²SCAN single points without a core hole and with each, in VASP, from a semilocal warm-up, 3 runs (160 atoms): 897 to 3,636 s each on 16 vCPUs (AMD EPYC).", "HSE06 single point without a core hole, in VASP, from a semilocal warm-up, 2 runs (160 atoms): 2,442 to 3,844 s each on 16 vCPUs (AMD EPYC).", "HSE06 single point with a core hole, in VASP, from a semilocal warm-up, 5 runs (160 atoms): 2,993 to 6,774 s each on 16 vCPUs (Intel Xeon).", "PBEsol single points without a core hole and with each, in VASP, from a semilocal warm-up, 3 runs (160 atoms): 494 to 1,552 s each on 16 vCPUs (AMD EPYC, Intel Xeon).", "PBEsol single point without a core hole, in VASP, from a semilocal warm-up (160 atoms): 256 s on 16 vCPUs (AMD EPYC)."]}